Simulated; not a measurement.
{"formula": "Sr(NH3)2I2", "space_group": "C2/m", "property": "electric field gradients and quadrupole couplings", "method": {"name": "r²SCAN+rVV10", "program": "dft", "known_error": "In our tests on 74 crystals, 83 quadrupole couplings of various elements lay typically 10% from the measured ones, and within 25% four times in five, though small ones can be far off."}, "notes": ["The gradients are for atoms at rest. Vzz is the tensor's principal value of largest size. A coupling is the size of eQVzz/h, for the isotope's tabulated quadrupole moment Q (Stone, IAEA, INDC(NDS)-0833, 2021). A site's number counts its element's sites in the structure's order.", "Spin–orbit coupling is left out, which can move the gradients at and beside I. In our tests it moved some heavy elements' by next to nothing, and Bi's in Bi₂Se₃ by over half.", "Our tests had no ²H, and no ¹⁴N in a molecule. Where water or a CH₃, NH₃ or NH₄ group turns, a measured coupling is an average, and can be far smaller.", "The remaining notes are on the crystal's structure and ground state.", "The gap in r²SCAN+rVV10 is typically 20 to 30% too narrow, by our tests.", "With spin–orbit coupling a gap in r²SCAN+rVV10 is usually too narrow, so it needn't be nearer the real one than the gap without."], "structure": {"cell": {"a": 14.321, "b": 4.794, "c": 6.371, "beta": 99.62}, "sites": [["Sr", "2a", 0, 0, 0], ["N", "4i", 0.1324, 0, 0.3408], ["H", "4i", 0.1973, 0, 0.295], ["H", "8j", 0.1312, 0.1685, 0.4378], ["I", "4i", 0.3813, 0, 0.188]], "relaxed_in": "r²SCAN+rVV10", "starting_structure": "a guess, made by putting other elements into another crystal's structure, and relaxing or resizing it with learned potentials"}, "values": {"sites": {"Sr": {"Vzz_1e21_V_per_m2": -9.6, "asymmetry": 0.13, "isotope": "87Sr", "quadrupole_coupling_size_MHz": 70.8, "highest_NQR_line_MHz": 11.8}, "N": {"Vzz_1e21_V_per_m2": -7.13, "asymmetry": 0.02, "isotope": "14N", "quadrupole_coupling_size_MHz": 3.52, "highest_NQR_line_MHz": 2.66}, "H1": {"Vzz_1e21_V_per_m2": 3.49, "asymmetry": 0.1, "isotope": "2H", "quadrupole_coupling_size_MHz": 0.241, "highest_NQR_line_MHz": 0.187}, "H2": {"Vzz_1e21_V_per_m2": 3.53, "asymmetry": 0.1, "isotope": "2H", "quadrupole_coupling_size_MHz": 0.244, "highest_NQR_line_MHz": 0.189}, "I": {"Vzz_1e21_V_per_m2": -8.16, "asymmetry": 0.33, "Vzz_axis": "at 63° to the line to its nearest atom, an H", "isotope": "127I", "quadrupole_coupling_size_MHz": 136, "highest_NQR_line_MHz": 39.9}}}, "ground_state": {"method": "r²SCAN+rVV10", "program": "dft", "energy_above_hull_meV_per_atom": 0, "magnetic_order": "none"}, "notes_on_the_results": {"notes": ["By Löwdin's projections, I's p orbital along the axis of Vzz holds 1.88 electrons, and the two across it 1.81 each on average. These counts move charge from anions to cations, so they compare only between sites with like neighbours, and to about 0.03 electron. In our tests an imbalance of under 0.2 electron followed the gradient poorly."]}, "run_times": {"this_property": ["r²SCAN+rVV10 single point with electric field gradients (11 atoms, 192 k-points): 9 s on 16 vCPUs (Intel Xeon).", "r²SCAN+rVV10 single point (11 atoms, 192 k-points): 9 s on 16 vCPUs (Intel Xeon).", "Together these used 4.8 vCPU-minutes."]}}